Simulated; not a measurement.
{"formula": "LiAgAl", "space_group": "P3m1", "property": "optical response and colour of a metal", "method": {"name": "r²SCAN", "program": "dft", "known_error": "In our tests on 21 metals, its reflectance near 633 nm missed the measured one by 4 percentage points in the median, but by 19 to 28 in copper, TiN and AuAl₂, and in an earlier test by 38 in VN."}, "notes": ["The spectrum is that of independent particles, without local fields or spin–orbit coupling. The free electrons' damping isn't calculated, but taken as 0.1 eV. The transitions between bands are smeared by 0.1 eV, and their lifetimes, which would smooth peaks and dips, are left out.", "A reflectance is a flat surface's at normal incidence, and the colour is that of its mirror reflection in daylight. They and ε are means over polarisations. The film is free-standing and has that mean ε, and the sunlight is AM1.5G. The sphere is far smaller than the wavelength, and a value for a range is a mean over photon energy. The dip is the lowest clear local minimum from 390 to 750 nm, and its place is only rough.", "r²SCAN puts the filled d bands of Ag too high, so any transitions from them begin too low, in a true metal by some tenths of an eV.", "The lowest plasmon is taken as the first energy at which ε₁ rises through zero with an ε₂ under 2, or under 5 if that zero is sharp. The strongest peak of energy loss can lie far higher. Over 8 eV ε₁ often grazes zero, so the plasmon can be many eV wide, and another zero could have counted. Its energy hasn't been tested against measurement."], "values": {"unscreened_plasma_energy_of_free_electrons_eV": 6.28, "least_unscreened_plasma_energy_over_polarisations_eV": 5.11, "polarisation_of_plasmon_and_onset": "across c", "lowest_plasmon_eV": 10.91, "interband_onset_eV": null, "reflectance_percent": {"450 nm": 61, "550 nm": 52, "633 nm": 53, "650 nm": 52}, "permittivity_at_633_nm": {"ε1": -0.63, "ε2": 19}, "dip_in_reflectance": {"wavelength_nm": 720, "reflectance_percent": 49}, "interband_ε2": {"0.5 eV": 11, "0.75 eV": 38, "1 eV": 27, "1.25 eV": 14, "1.5 eV": 10, "2 eV": 18, "3 eV": 16, "5 eV": 3.1}, "plasmonic_quality_−ε1/ε2_at_633_nm": 0.03, "colour_CIELAB": {"L*": 78, "a*": 3, "b*": -7, "C*": 7}, "sunlight_absorbed_by_an_opaque_piece_percent": 36, "daylight_through_a_10_nm_film_percent": 23, "width_of_hyperbolic_range_eV": 0.0, "absorption_of_a_small_sphere_in_water_um2_per_um3": {"400 to 700 nm": 13, "700 to 1350 nm": 6.9}, "mean_interband_ε2_from_800_to_2500_nm": 21}, "structure": {"cell": {"a": 4.416, "c": 5.488}, "sites": [["Li", "1a", 0, 0, 0], ["Li", "1b", "1/3", "2/3", 0.1478], ["Ag", "1a", 0, 0, 0.4928], ["Ag", "1c", "2/3", "1/3", 0.8494], ["Al", "1b", "1/3", "2/3", 0.6481], ["Al", "1c", "2/3", "1/3", 0.3412]], "relaxed_in": "r²SCAN", "starting_structure": "a calculated one from the Alexandria database"}, "ground_state": {"method": "r²SCAN", "program": "dft", "energy_above_hull_meV_per_atom": 7, "magnetic_order": "none"}, "notes_on_the_results": {"notes": ["The free electrons' plasma energy is 6.28 eV (6.8 across c and 5.1 along c). The plasmon is given for light polarised across c, where the crystal conducts best. That polarisation's ε₁ first rises through zero at 1.81 eV, but with an ε₂ of 14 that is too damped to count as a plasmon. The lowest zero that is sharp, or has little loss, is the plasmon at 10.91 eV.", "Up to 8 eV, the mean ε₂ of the transitions between bands has local peaks of 40 at 0.8 eV and 22 at 2.6 eV. For light polarised across c, the ε₂ of the transitions between bands is already over 1 at 0.3 eV, the lowest energy that is looked at, so no onset is given. A clear window, in which it stays under 1 just above the plasmon, is looked for only where the plasmon lies under 5 eV.", "At 633 nm, by axis, ε is 0.76 + 16i across c and −3.4 + 24i along c. Depending on the polarisation, it reflects 50% across c and 59% along c, a contrast of 10 points by the unrounded values.", "Between 0.5 and 5 eV, a small sphere of it in water absorbs with its most prominent peak at 1.64 eV, where its cross-section for each volume is 13 μm² per μm³ and ε is −4.5 + 11i for the polarisation that absorbs most. By 5 eV that cross-section has risen further, to 155. The sphere's plasmon needs ε₁ near −3.5 and a small ε₂.", "From 1.89 eV to 2.31 eV, ε₁ is negative for one polarisation and positive for another, and that is the widest of several such stretches. But to count as hyperbolic it has to be larger in size than ε₂ in both, and no such range is 0.05 eV wide. Within that stretch it comes nearest at 2.14 eV, where ε is 1.2 + 18i across c and −2.2 + 18i along c."]}, "run_times": {"this_property": ["r²SCAN single point with independent-particle optics (6 atoms, 800 k-points, 55 bands, k·p interpolation between the k-points): 63 s on 4 vCPUs (Intel Xeon)."]}}